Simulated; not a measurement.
{"formula": "MnCu4Zn3", "space_group": "R-3m", "property": "orbital make-up of the electronic states", "method": {"name": "r²SCAN, with Löwdin's projections of the states", "program": "our DFT code", "known_error": "In our tests on 61 crystals, our DFT code and VASP agreed within 0.05 eV on a centre and 1 point on a share nine times in ten, but another choice of orbitals often changes a share by 10 to 60% of itself, and typically moves a centre by 0.1 eV, or by 0.3 for an early metal's d and 0.7 for a metal's p."}, "notes": ["Our DFT code projects the states on free atoms' orbitals, made orthogonal by Löwdin's method, and our own script averages over energy, so counts and shares are approximate.", "A shell's centre is the mean energy of the middle 80% of its filled states, over all its element's atoms, and its marks are the means around their 10% and 90% points. Its count includes its share of the bonds, so a formally empty shell has one too.", "In our tests against measurement (in arXiv:1505.05245 and arXiv:2007.11150), r²SCAN put the d states of Zn and Cd 1.6 to 3.2 eV too high.", "Energies are from the Fermi level, and states are counted down to −12 eV, or −17 for Zn 3d. A shell may have gaps between its marks, so its centre is a mean and needn't be a level. Weight in a distant band can pull a mark far out, and the centre too.", "Densities of states are of both spins, and are converged to about 5%, except beside narrow peaks and in dips. Those at the Fermi level are averaged over about 0.1 eV, so beside a steep edge they take in its tail.", "The remaining notes are on the crystal's structure and ground state.", "r²SCAN can give a metal moments that are too large, or that the real one lacks, and can choose the wrong order."], "caution": "Some of these results are doubtful; see the notes after them.", "structure": {"cell": {"a": 4.15, "c": 20.347}, "sites": [["Mn", "3a", 0, 0, 0], ["Cu", "6c", 0, 0, 0.1271], ["Cu", "6c", 0, 0, 0.3774], ["Zn", "3b", 0, 0, 0.5], ["Zn", "6c", 0, 0, 0.2523]], "relaxed_in": "r²SCAN", "starting_structure": "a calculated one from the Alexandria database"}, "values": {"filled_shells": {"Mn 3d": {"electrons_per_atom": 5.6, "centre_eV": -3.25, "lower_mark_eV": -4.9, "upper_mark_eV": -1.4}, "Cu 3d": {"electrons_per_atom": 9.8, "centre_eV": -3.4, "lower_mark_eV": -4.6, "upper_mark_eV": -2.5}, "Zn 3d": {"electrons_per_atom": 10.0, "centre_eV": -7.65, "lower_mark_eV": -8.0, "upper_mark_eV": -7.0}}, "states_at_the_fermi_level_per_eV_per_atom": 0.34, "mean_states_per_eV_per_atom_in_ranges_from_the_fermi_level": {"−1.5 to 0 eV": 0.34, "−0.3 to 0 eV": 0.32, "0 to 0.3 eV": 0.32, "0 to 1.5 eV": 0.3}, "shares_at_the_fermi_level_percent": {"Mn 3d": 23, "Cu 3d": 12, "Zn 3d": 1, "the rest": 64}, "states_at_the_fermi_level_per_eV_per_atom_of_its_element": {"Mn 3d": 0.62, "Cu 3d": 0.084, "Zn 3d": 0.009}}, "ground_state": {"method": "r²SCAN", "program": "our DFT code", "energy_above_hull_meV_per_atom": 22, "magnetic_order": "antiferromagnetic"}, "notes_on_the_results": {"notes": ["Within 1.5 eV of the Fermi level the density of states, per eV and atom and averaged over about 0.1 eV, is highest (0.43) at the upper end of that range. Within 1.5 eV of the Fermi level it is lowest (0.22) at +0.90 eV.", "The rest of the states lies in shells that aren't named, such as most elements' outer s, or in no orbital, as between the atoms. At the Fermi level it is so large that the named shells are a poor description. Most metals' empty p shells aren't projected on, so their neighbours' counts and shares take in part of that weight."]}, "run_times": {"this_property": ["Our DFT code, r²SCAN single point with density of states (16 atoms, 10×10×10 k-mesh, 18×18×18 k-mesh for the density of states, spin-polarised): 4.1 min on 16 vCPUs (Intel Xeon)."]}}